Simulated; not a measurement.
{"subject": "Segregation of Ag in place of Al to the Σ5 (310)[001] symmetric tilt boundary of RhAl (CsCl type)", "series": ["Guests in place of Al at the Σ5 (310)[001] symmetric tilt boundary of RhAl (CsCl type), in which the guest changes", "Ag in place of Al at the grain boundaries of RhAl (CsCl type), in which the boundary changes"], "method": "Plane-wave PAW r²SCAN, at a cutoff of 450 eV, with no spin–orbit coupling, zero-point energy or entropy. The periodic cell has 156 sites and one guest for every 0.84 nm² of the boundary, 8.9 Å from its images. Its size is fixed, and its second boundary, whose atoms are held, is 12.7 Å away. The learned potential PET-MAD proposed forms at the boundary from 33 starts. r²SCAN relaxed 5 of those forms, mostly the likeliest to be lowest. The perfect crystal, in a cell of 128 sites, was searched likewise. Throughout, the perfect crystal included, the guest replaces one Al atom. It may prefer another sort of site, which isn't compared here. A guest beside a vacancy wasn't tried, and a large one may lie lower there. Relaxations ran to 0.015 eV/Å, looser than the program's default, on 5 k-points with a Gaussian smearing of 0.25 eV. Each energy is a single point on 27 k-points, at a smearing of 0.15 eV, with a search for lower electronic states, extrapolated to no smearing. In those the program solves a few k-points and interpolates to the rest, which isn't its default, and the search's trials take a coarser mesh. The other cells' meshes are about as dense. The other methods are such single points on r²SCAN's lowest structures, scaled to their own volume of RhAl: PBEsol (360 eV, lengths × 0.9977) and RPBE (360 eV, lengths × 1.0142). Neighbours are an element's atoms up to 1.25 times as far as its nearest. A Bader charge is left out where the program warned that the basins are ill-defined. A segregation energy is a form's energy less that of the guest's lowest form in the perfect crystal, so a negative one means that the boundary binds it. Whether the guest would dissolve or precipitate isn't tested.", "known_errors": "In our tests on 6 cases in conducting compounds, twice the area moved the lowest segregation energy by 0.03 eV on average (3% of the mean size, and at most 0.05 eV), and the change in the work of separation by 0.02 eV on average (2% of the mean size, and at most 0.03 eV). Harder searches on other potentials found a form over 0.05 eV lower, in the bulk or at the boundary, in 1 of 20 random cases, and on the faces in 1 of 20. The wider cells were of NiAl, RuAl and TiN, the searches were in those, ZrN and TaN, and neither had a silicide or an antisite.", "lab_check": "Too few measurements could be compared to pass or fail our segregation energies in conducting compounds. Against the only one, a loosely measured free energy in NiAl, r²SCAN bound the guest too strongly, by 438% of the measured size.", "clean_boundary": {"method": "r²SCAN", "crystal": "CsCl type", "sigma": 5, "disorientation_deg": 36.87, "energy_J_m2": 1.503, "excess_volume_A": 0.47, "work_of_separation_J_m2": 3.5, "roomiest_hole_radius_A": 2.24, "roomiest_hole_radius_in_the_bulk_A": 1.67, "repeat_in_coincidence_cells": 1, "found_by": "A search of 1,000 trials on interatomic potentials, ranked by the learned PET-MAD, varied the grains' slide, the boundary's number of atoms and its repeat, at the crystal's composition. r²SCAN relaxed the lowest candidates, and this is the lowest of those that ended soundly, or the simplest that ties with it."}, "in_the_perfect_crystal": [{"form": "in place of Al", "r²SCAN": {"site_without_the_guest": {"neighbours": "8 Rh at a mean 2.58 Å and 6 Al at a mean 2.98 Å", "Voronoi_volume_A3": 13.2}, "guest_to_neighbours_A": {"Rh": [2.67, 2.67, 2.67, 2.67, 2.67, 2.67, 2.67, 2.67], "Al": [2.95, 2.95, 2.95, 2.95, 2.95, 2.95]}, "guest_Voronoi_volume_A3": 14.1, "largest_move_of_the_host_A": 0.09, "guest_Bader_charge_e": -0.11}}], "at_the_boundary": [{"form": "in place of Al, on the plane (the roomiest site)", "such_places_per_nm2": 3.56, "r²SCAN": {"site_without_the_guest": {"neighbours": "8 Rh at a mean 2.71 Å and 6 Al at a mean 3.10 Å", "Voronoi_volume_A3": 15.7}, "guest_to_neighbours_A": {"Rh": [2.75, 2.75, 2.76, 2.76, 2.88, 2.88, 2.88, 2.88], "Al": [2.86, 2.86, 2.97, 2.97, 3.26, 3.26]}, "guest_Voronoi_volume_A3": 16.5, "largest_move_of_the_host_A": 0.11, "segregation_energy_eV": -0.61}}, {"form": "in place of Al, 1.3 Å from the plane", "such_places_per_nm2": 7.13, "r²SCAN": {"site_without_the_guest": {"neighbours": "6 Rh at a mean 2.55 Å and 6 Al at a mean 2.90 Å", "Voronoi_volume_A3": 14.2}, "guest_to_neighbours_A": {"Al": [2.4, 2.95, 2.95, 2.96, 2.97, 2.99], "Rh": [2.67, 2.67, 2.73, 2.73, 2.77, 2.77]}, "guest_Voronoi_volume_A3": 15.5, "largest_move_of_the_host_A": 0.2, "guest_Bader_charge_e": -0.39, "segregation_energy_eV": -0.58}}, {"form": "in place of Al, 1.9 Å from the plane", "such_places_per_nm2": 7.13, "r²SCAN": {"site_without_the_guest": {"neighbours": "8 Rh at a mean 2.64 Å and 5 Al at a mean 3.01 Å", "Voronoi_volume_A3": 14.4}, "guest_to_neighbours_A": {"Rh": [2.64, 2.64, 2.73, 2.73, 2.75, 2.75, 2.85, 2.85], "Al": [2.77, 2.94, 2.94, 3.1, 3.25]}, "guest_Voronoi_volume_A3": 15.7, "largest_move_of_the_host_A": 0.17, "segregation_energy_eV": -0.05}}, {"form": "in place of Al, 3.1 Å from the plane (the tightest site)", "such_places_per_nm2": 7.13, "r²SCAN": {"site_without_the_guest": {"neighbours": "8 Rh at a mean 2.57 Å and 6 Al at a mean 3.02 Å", "Voronoi_volume_A3": 13.2}, "guest_to_neighbours_A": {"Rh": [2.61, 2.61, 2.64, 2.64, 2.68, 2.68, 2.69, 2.69], "Al": [2.85, 2.94, 2.95, 2.95, 3.04, 3.22]}, "guest_Voronoi_volume_A3": 14.1, "largest_move_of_the_host_A": 0.12, "guest_Bader_charge_e": -0.09, "segregation_energy_eV": 0.72}}], "lowest_form": {"segregation_energy_eV": {"r²SCAN": -0.61, "PBEsol": -0.53, "RPBE": -0.55}, "agreement": "The methods agree on the sign. In r²SCAN, PBEsol and RPBE the boundary binds the guest. They span 0.08 eV, or 13% of the largest."}, "cohesion": {"method": "The cell is parted at a weak cut, though not the weakest, by 13 Å of vacuum, with a dipole correction, and relaxed. The change in the work of separation is the guest's energy on the faces less that in its lowest form at the boundary (Rice and Wang's measure), so a positive one strengthens it and a negative one embrittles it. This is ideal brittle parting, with no plasticity, and it matters only as far as the guest gathers there. r²SCAN relaxed 3 of the potential's forms on the faces.", "lab_check": "Too few measurements could be compared to pass or fail our changes to cohesion in conducting compounds. r²SCAN had the right sign for 0 of 2 guests that mechanical tests find to strengthen NiAl's boundaries, or for 2 of 2 with the guest left where the cut finds it. No other compound was checked.", "with_the_guest_in_its_lowest_form_on_or_just_under_either_face": {"form": "in place of Al, 0.4 Å beyond the outermost plane of a face that ends in Al", "r²SCAN": {"site_without_the_guest": {"neighbours": "4 Rh at a mean 2.49 Å and 3 Al at a mean 2.90 Å"}, "guest_off_that_site_A": 0.44, "guest_to_neighbours_A": {"Rh": [2.79, 2.79, 2.79, 2.79], "Al": [2.94, 2.94, 3.14]}, "largest_move_of_the_host_A": 0.08, "guest_Bader_charge_e": -0.08, "change_in_work_function_eV": 0.02, "segregation_energy_eV": -0.91}, "change_in_work_of_separation_eV_per_guest": {"r²SCAN": -0.3, "PBEsol": -0.21, "RPBE": -0.54}, "at_this_coverage": {"r²SCAN": {"J_m2": -0.06, "percent_of_the_clean_work": -1.6}}, "agreement": "The methods agree on the sign. In r²SCAN, PBEsol and RPBE it lowers the work of this parting, which may not be the easiest. They span 0.33 eV, or 61% of the largest."}, "with_the_guest_left_where_that_cut_finds_it": {"form": "in place of Al, 1.4 Å beneath the outermost plane of a face that ends in Rh, though open to the vacuum", "r²SCAN": {"site_without_the_guest": {"neighbours": "6 Rh at a mean 2.54 Å and 5 Al at a mean 3.00 Å"}, "guest_off_that_site_A": 0.5, "guest_to_neighbours_A": {"Rh": [2.7, 2.7, 2.74, 2.74, 2.97, 2.98], "Al": [2.73, 2.97, 2.97, 3.34, 3.35]}, "largest_move_of_the_host_A": 0.21, "guest_Bader_charge_e": -0.09, "change_in_work_function_eV": 0.1, "segregation_energy_eV": -0.52}, "change_in_work_of_separation_eV_per_guest": {"r²SCAN": 0.1, "PBEsol": 0.11, "RPBE": -0.03}, "at_this_coverage": {"r²SCAN": {"J_m2": 0.02, "percent_of_the_clean_work": 0.5}}, "agreement": "In r²SCAN and PBEsol it raises the work of this parting, which isn't the easiest. In RPBE the value is within 0.05 eV of zero. They span 0.14 eV, or 127% of the largest."}}, "structure": {"about": "The lowest form at the boundary, relaxed in r²SCAN, in Å, from the guest outwards. The boundary is normal to z.", "cell": [[8.936, 0.0, 0.0], [0.0, 9.419, 0.0], [0.0, 0.0, 25.427]], "atoms": "Ag 0.00 0.00 0.00; Rh -1.54 0.71 2.17; Rh 1.54 0.71 -2.17; Rh -1.54 0.71 -2.17; Rh 1.54 0.71 2.17; Al 0.00 2.55 -1.30; Al 0.00 2.55 1.30; Rh -1.51 -2.09 1.28; Rh 1.51 -2.09 -1.28; Rh -1.51 -2.09 -1.28; Rh 1.52 -2.09 1.28; Al -2.96 -0.24 0.00; Al 2.96 -0.24 0.00; Al 0.00 -1.20 -3.04; Al 0.00 -1.20 3.03; Al -2.97 2.59 1.31; Al 2.98 2.59 -1.31; Al -2.98 2.59 -1.30; Al 2.98 2.59 1.31; Al 0.00 1.61 -3.99; Al 0.00 1.61 3.99; Al 0.00 -3.99 -1.93; Al 0.00 -3.99 1.93; Al -2.98 -1.21 3.06; Al 2.98 -1.21 -3.07; Al -2.99 -1.21 -3.07; Al 2.99 -1.21 3.06; Rh -1.49 4.29 0.00; Rh 1.49 4.29 0.00; Rh -1.48 3.57 3.06; Rh 1.48 3.57 -3.06; Rh -1.49 3.57 -3.06; Rh 1.49 3.57 3.06; Rh -4.46 0.70 2.09; Rh 4.47 0.71 -2.08; Rh -4.46 -2.07 1.28; Rh 4.47 -2.07 -1.29; Rh -1.49 -0.27 4.97; Rh 1.49 -0.27 -4.97; Rh 1.49 -0.27 4.97; Rh -1.49 -0.27 -4.97; Al -2.99 1.61 3.99; Al 2.99 1.61 -3.99; Al -2.99 1.61 -3.99; Al 2.99 1.61 3.99; Rh 1.48 -3.10 -4.03; Rh -1.48 -3.10 4.03; Rh -1.49 -3.10 -4.03; Rh 1.49 -3.10 4.03; Al -2.97 -3.99 1.94; Al 2.97 -3.99 -1.94; Al -2.97 -3.99 -1.94; Al 2.97 -3.99 1.94; Rh 4.47 4.32 0.00; Al 0.00 -2.17 5.88; Al 0.00 -2.17 -5.88; Rh -4.46 3.57 3.06; Rh 4.47 3.57 -3.06; Rh -1.49 2.56 5.87; Rh 1.49 2.56 -5.87; Rh 1.49 2.56 5.87; Rh -1.49 2.56 -5.87; Al 0.00 4.46 4.95; Al 0.00 4.47 -4.95; Rh -4.47 -0.27 4.97; Rh 4.47 -0.27 -4.97; Rh -4.46 -3.10 4.03; Rh 4.47 -3.10 -4.03; Al 0.00 0.67 6.84; Al 0.00 0.67 -6.84; Al -2.97 -2.17 5.88; Al 2.98 -2.17 -5.88; Al -2.98 -2.17 -5.88; Al 2.98 -2.17 5.88; Al -2.97 4.47 4.95; Al 2.97 4.47 -4.95; Al -2.98 4.47 -4.95; Al 2.98 4.47 4.95; Al -2.98 0.67 6.84; Al 2.98 0.67 -6.84; Al -2.98 0.67 -6.84; Al 2.98 0.67 6.84; Rh -4.47 2.56 5.86; Rh 4.47 2.56 -5.86; Rh -1.49 -1.23 7.77; Rh 1.49 -1.23 7.77; Rh -1.49 -1.23 -7.77; Rh 1.49 -1.23 -7.77; Rh 1.49 -4.05 -6.86; Rh -1.49 -4.05 -6.86; Rh -1.49 -4.05 6.86; Rh 1.49 -4.05 6.86; Al 0.00 3.46 7.77; Al 0.00 3.46 -7.77; Rh -1.49 1.61 8.69; Rh 1.49 1.61 8.69; Rh -1.49 1.61 -8.70; Rh 1.49 1.61 -8.70; Al -2.98 3.46 7.77; Al 2.98 3.46 -7.77; Al -2.98 3.46 -7.77; Al 2.98 3.46 7.77; Rh -4.47 -1.23 7.76; Rh 4.47 -1.23 -7.76; Rh -4.47 -4.05 6.86; Rh 4.47 -4.05 -6.86; Al 0.00 -3.11 8.75; Al 0.00 -3.11 -8.75; Al 0.00 -0.30 9.66; Al 0.00 -0.30 -9.66; Al -2.98 -3.11 8.75; Al -2.98 -3.11 -8.75; Al 2.98 -3.11 -8.75; Al 2.98 -3.11 8.75; Rh -4.47 1.61 8.69; Rh 4.47 1.61 -8.69; Al -2.98 -0.30 9.66; Al 2.98 -0.30 9.66; Al -2.98 -0.30 -9.66; Al 2.98 -0.30 -9.66; Rh -1.49 4.36 9.66; Rh -1.49 4.36 -9.66; Rh 1.49 4.36 -9.66; Rh 1.49 4.36 9.66; Rh -1.49 -2.20 10.64; Rh 1.49 -2.20 10.64; Rh -1.49 -2.20 -10.64; Rh 1.49 -2.20 -10.64; Al 0.00 2.49 10.78; Al 0.00 2.49 -10.78; Al -2.98 2.49 10.78; Al -2.98 2.49 -10.78; Al 2.98 2.49 -10.78; Al 2.98 2.49 10.78; Rh -4.47 4.36 9.66; Rh -4.47 4.36 -9.66; Rh -1.49 0.58 11.42; Rh 1.49 0.58 11.42; Rh -1.49 0.58 -11.42; Rh 1.49 0.58 -11.42; Rh -4.47 -2.20 10.64; Rh -4.47 -2.20 -10.64; Al 0.00 -4.09 11.41; Al 0.00 -4.09 -11.41; Rh -4.47 0.58 11.42; Rh -4.47 0.58 -11.42; Al -2.98 -4.09 11.41; Al 2.98 -4.09 11.41; Al -2.98 -4.09 -11.41; Al 2.98 -4.09 -11.41; Al 0.00 -1.25 12.71; Al -2.98 -1.25 12.71; Al 2.98 -1.25 12.71; Rh -1.49 3.61 12.71; Rh 1.49 3.61 12.71; Rh -4.47 3.61 12.71"}, "run_times": ["relaxations with the learned potential PET-MAD, which propose the guest's sites, 3 runs (128 to 156 atoms): 49 to 83 s each on 16 vCPUs (Intel Xeon).", "r²SCAN relaxation, 9 runs (128 to 156 atoms): 104 to 488 s each on 8 vCPUs (AMD EPYC, AMD EPYC 9755, Intel Xeon).", "r²SCAN single point, with a search for lower electronic states, in the DFT code, 2 runs (128 to 156 atoms): 32 to 74 s each on one H100.", "r²SCAN single point, with a search for lower electronic states, in the DFT code, 6 runs (128 to 156 atoms): 363 to 1,532 s each on 16 vCPUs (AMD EPYC, AMD EPYC 9755, Intel Xeon).", "PBEsol stresses of the perfect crystal, for its lattice, in the DFT code (2 atoms): 10 s on 16 vCPUs (AMD EPYC).", "PBEsol single point, with a search for lower electronic states, in the DFT code, 2 runs (128 to 156 atoms): 126 to 235 s each on 16 vCPUs (AMD EPYC, AMD EPYC 9755).", "PBEsol single point, with a search for lower electronic states, in the DFT code, 3 runs (128 to 156 atoms): 21 to 38 s each on one H100.", "RPBE stresses of the perfect crystal, for its lattice, in the DFT code (2 atoms): 8 s on 16 vCPUs (AMD EPYC).", "RPBE single point, with a search for lower electronic states, in the DFT code, 2 runs (128 to 156 atoms): 83 to 253 s each on 16 vCPUs (AMD EPYC, Intel Xeon).", "RPBE single point, with a search for lower electronic states, in the DFT code, 3 runs (128 to 156 atoms): 17 to 36 s each on one H200.", "PBEsol single point, with a search for lower electronic states, in the DFT code, 2 runs (156 atoms): 23 to 37 s each on one H200.", "r²SCAN relaxation (156 atoms): 18 s on one H200.", "r²SCAN relaxation, 4 runs (156 atoms): 245 to 628 s each on 16 vCPUs (Intel Xeon).", "r²SCAN single point, with a search for lower electronic states, in the DFT code (156 atoms): 58 s on one H200.", "r²SCAN single point, with a search for lower electronic states, in the DFT code, in which at least one calculation stopped for want of memory, 2 runs: 139 to 201 s each on 16 vCPUs (Intel Xeon).", "r²SCAN single point, with a search for lower electronic states, in the DFT code (156 atoms): 1,527 s on 32 vCPUs (Intel Xeon).", "RPBE single point, with a search for lower electronic states, in the DFT code, 2 runs (156 atoms): 34 s each on one H100."]}